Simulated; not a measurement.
{"formula": "KMnFeCl6", "space_group": "P312", "property": "Bader charges", "method": {"name": "r²SCAN+U+rVV10 (U = 1.7 eV on Mn and 2.5 eV on Fe), with Bader's analysis of the density", "program": "our DFT code", "known_error": "In our tests on over 100 crystals, our DFT code's and VASP's mean charges of an element differed by 0.01 e in the median, and by about 0.3 e at most, in perchlorates, where our DFT code's match a calculation with all the electrons."}, "notes": ["A Bader charge is not an oxidation state: in a salt it's usually smaller, and in an alloy it also counts how the atoms share the space.", "Our own script averages the atoms' charges, and gives any maximum of the density on a bond between two like atoms of a non-metal or metalloid to those atoms.", "The remaining notes are on the crystal's structure and ground state.", "In our tests on five chlorides and bromides, the gap in r²SCAN with a U was up to 1.5 eV too narrow.", "r²SCAN+U+rVV10 can choose the wrong magnetic order, or give one to a crystal that really has none."], "values": {"mean_charges_e": {"K": 0.88, "Mn": 1.47, "Fe": 1.7, "Cl": -0.67}, "mean_basin_volumes_Å3": {"K": 21.6, "Mn": 11.2, "Fe": 9.2, "Cl": 31.8}}, "structure": {"cell": {"a": 6.418, "c": 6.673}, "sites": [["K", "1a", 0, 0, 0], ["Mn", "1d", "1/3", "2/3", 0.5], ["Fe", "1f", "2/3", "1/3", 0.5], ["Cl", "6l", 0.3787, 0.0149, 0.7089]], "relaxed_in": "r²SCAN+U+rVV10 (U = 1.7 eV on Mn and 2.5 eV on Fe)", "starting_structure": "a calculated one from the Alexandria database"}, "ground_state": {"method": "r²SCAN+U+rVV10", "program": "our DFT code", "energy_above_hull_meV_per_atom": 15, "magnetic_order": "ferrimagnetic"}, "notes_on_the_results": {"notes": ["The basins leave out 2% of the cell, where the density is under 0.001 electrons per bohr³.", "The remaining notes are on the crystal's structure and ground state.", "The crystal's relaxation began in space group P1 with 9 atoms in the primitive cell, and ended within 0.03 Å of the higher symmetry of space group P312."]}, "run_times": {"this_property": ["Our DFT code, r²SCAN+U+rVV10 single point with Bader charges (9 atoms, 192 k-points, spin-polarised): 79 s on 16 vCPUs (Intel Xeon)."]}}